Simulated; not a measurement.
{"material": "amorphous InGaZnO₄", "defect": "Nb in place of Ga", "method": "These results are calculated by density functional theory, in the hybrid HSE06 unless a key names another functional. The film is modelled by 6 periodic cells, with no surface, which were chosen from 8 for a low energy and a wide gap. First the learned potential PET-MAD-S 1.6 quenched them from the melt at about 60 K/ps, with springs to keep hot anions from pairing. r²SCAN then aged each by keeping whichever of over 100 local disturbances lowered it, and r²SCAN+rVV10 relaxed it to zero stress. Plain r²SCAN then relaxed its atoms once more. Each site is a random Ga atom of a cell. The film only relaxes about the defect, and isn't melted or annealed with it, so an impurity that was there during growth may be bonded otherwise. Our plane-wave PAW DFT code relaxed each charge at fixed volume and spin, first in r²SCAN (500 eV) from distorted starts and from the neighbouring charges' structures, and then in HSE06 (450 eV) from the best of those, at the k-point (¼, ¼, ¼), with Γ too for the band edges. Spin–orbit coupling and zero-point motion are left out. Charged cells have Kumagai and Oba's correction, and vertical levels that of Gake et al., both in our own code, with the film's dielectric constants from perturbation theory in r²SCAN, at Γ in one to three of its cells.", "known_error": "In our tests, mostly on vacancies, H and main-group guests in oxides and nitrides, a site's thermodynamic level in HSE06 moved by 0.05 eV in VASP at the same structures (root mean square), by 0.2 in a cell four times as large, and by 0.2 with 60% more starts, which moved a mean of six sites by 0.1. Most hardly moved, and a few by 1 eV or more. Those starts moved HSE06's vertical levels by 0.4 eV, and formation energies in both HSE06 and r²SCAN by 0.2, apart from two sites in Si₃N₄. Where we compared them, HSE06's gaps of such cells lay from about 1.5 eV under measured ones (SiO₂ and AlN) to about 1 over (Nb₂O₅), so whether a level near an edge is in a real film's gap isn't settled.", "check_against_measurements": "In HSE06, eleven vertical levels in amorphous oxides were 0.9 eV from measured absorption, photoemission and detrapping energies (root mean square), which misses our bar of 0.6, though an absorption also has the attraction that these leave out. The error in a change was 1.2 eV, against 2.1 for predicting none. HSE06's thermodynamic levels in two silicate glasses failed against redox potentials in melts: under 80% of pairs were in order, and changes were worse than predicting none. A melt compensates each charge and these cells don't, and the errors follow the defect's charge, by about 1 eV for each unit.", "definitions": "A level is the Fermi level at which two relaxed charges are equal in energy, whatever barrier lies between them. A vertical level keeps the atoms of its first charge, and has no attraction between electron and hole. Each method's edges are its own highest filled and lowest empty levels of the same cell with nothing added. They can be tail states, and they and the film's own traps can lie on the miscoordinated atoms that a fast quench leaves. U is the level at which a charge gains an electron less that at which it loses one. It is given only at sites where every carrier is on or beside the defect, and the spin on the Nb changes in both steps with no bond between anions made or broken, so its mean needn't be the difference of the mean levels. A carrier counts as spread if under about half of it lies in a sphere of 15 atoms' volume. So small a cell can't hold a shallow, hydrogen-like state. A state with no unpaired electron is spin-restricted. Each method has its own state of each charge, which is the lowest that it found, except that one with a spread carrier has to be 0.7 eV lower to count, and one with a carrier trapped elsewhere 0.5 eV. Charges that weren't tried can be lower, as the film itself can trap further carriers. A bond is any contact within 0.45 Å of the covalent radii's sum that no third atom bridges at over 80°. Formation energies have the Fermi level at the method's own valence edge, and exchange atoms with bcc Nb and α-Ga. They leave out what the glass itself gained, where undoing the defect shows a gain. If the Nb held all the change, its formal valence would be the charge plus 3. An atom's spin or share is that in its Voronoi cell.", "charges_tried": ["+2", "+1", "0", "−1"], "site": "1 of 6", "place_angstrom": [5.82, 5.01, 3.67], "bonds_of_the_Ga_that_was_there_in_r2scan": "O at 1.82, O at 1.88, O at 1.92, O at 1.96, O at 2.10 Å", "the_host_cells_atoms_by_number_of_bonds_in_r2scan": {"Ga": {"4": 6, "5": 8, "6": 1}, "In": {"5": 6, "6": 9}, "O": {"2": 1, "3": 20, "4": 38, "5": 1}, "Zn": {"4": 11, "5": 3, "6": 1}}, "structure_before_relaxing_made_from_the_r2scan_host": {"lattice_angstrom": [[10.942, -0.154, -0.306], [-0.154, 10.827, 0.158], [-0.302, 0.157, 10.75]], "positions_angstrom": {"Ga1": [3.92, 10.62, 8.98], "Ga2": [4.67, 2.75, 1.48], "Ga3": [8.18, 0.43, 5.32], "Ga4": [5.01, 9.77, 6.33], "Ga5": [0.41, 10.18, 9.8], "Ga6": [4.98, 7.7, 8.51], "Ga7": [7.88, 6.59, 10.1], "Ga8": [2.89, 10.76, 1.01], "Ga9": [0.45, 5.38, 10.34], "Ga10": [8.26, 3.6, 6.56], "Ga11": [8.92, 6.56, 2.73], "Ga12": [6.26, 7.88, 3.9], "Ga13": [7.44, 6.81, 6.64], "Ga14": [8.37, 9.06, 1.46], "In15": [-0.2, 1.94, 5.29], "In16": [5.55, 2.37, 5.08], "In17": [5.66, 10.84, 2.97], "In18": [5.35, 5.43, 0.11], "In19": [1.69, 7.91, 7.05], "In20": [1.86, 0.28, 6.72], "In21": [2.35, 1.67, 3.27], "In22": [3.07, 6.03, 2.58], "In23": [0.12, 4.09, 2.6], "In24": [2.75, 7.51, -0.29], "In25": [2.45, 4.02, 5.53], "In26": [0.57, 8.9, 2.4], "In27": [7.82, 9.44, 8.82], "In28": [8.68, 3.73, 10.2], "In29": [10.15, 1.23, 0.97], "O30": [9.84, 9.07, 9.24], "O31": [10.08, 5.34, 3.38], "O32": [4.79, 6.64, 4.02], "O33": [7.09, 9.92, 10.76], "O34": [3.82, 6.34, 9.24], "O35": [3.52, 3.52, 7.54], "O36": [9.29, 3.31, 8.1], "O37": [1.39, 9.42, 11.23], "O38": [9.79, 8.13, 3.26], "O39": [4.58, 4.26, 5.17], "O40": [9.6, 5.67, 9.81], "O41": [1.33, 4.12, 9.21], "O42": [6.87, 3.57, 4.03], "O43": [8.33, 0.29, 7.45], "O44": [0.33, 1.56, 7.42], "O45": [2.93, 1.9, 1.26], "O46": [1.66, 6.07, 0.93], "O47": [4.3, 7.04, 1.15], "O48": [4.81, 9.42, 4.46], "O49": [6.53, 3.07, 7.01], "O50": [3.78, 11.0, 7.17], "O51": [2.11, 4.25, 3.4], "O52": [8.77, 2.26, 5.42], "O53": [2.21, -0.34, 2.62], "O54": [9.93, 10.03, 1.48], "O55": [2.04, 1.89, 5.3], "O56": [8.43, 5.36, 6.09], "O57": [6.29, 0.52, 5.81], "O58": [7.02, 4.96, 10.36], "O59": [2.82, 0.84, 9.75], "O60": [5.72, 6.28, 7.21], "O61": [6.14, 7.41, 10.08], "O62": [4.22, 3.69, 10.53], "O63": [6.76, 8.94, 2.45], "O64": [2.45, 5.96, 6.43], "O65": [1.06, 6.87, 9.0], "O66": [7.18, 8.17, 5.47], "O67": [4.83, 4.52, 2.15], "O68": [5.95, 9.24, 7.88], "O69": [6.26, 1.79, 1.43], "O70": [7.18, 6.3, 3.23], "O71": [4.48, 1.68, 3.42], "O72": [1.47, 9.47, 5.53], "O73": [0.13, 1.08, 10.25], "O74": [8.47, 7.42, 11.72], "O75": [7.66, 0.65, 3.5], "O76": [-0.36, 7.47, 6.56], "O77": [9.75, 10.63, 5.23], "O78": [3.97, 8.96, 9.68], "O79": [1.44, 9.65, 8.36], "O80": [11.18, 1.84, 2.84], "O81": [5.44, 1.08, 9.13], "O82": [4.58, 10.18, 1.33], "O83": [0.31, 4.06, 5.92], "O84": [2.0, 7.68, 3.3], "O85": [8.15, 7.33, 8.29], "O86": [9.11, 3.06, 1.6], "O87": [3.84, 8.24, 6.88], "O88": [8.72, 1.49, -0.64], "O89": [0.32, 3.55, 0.58], "Zn90": [0.23, 3.51, 7.78], "Zn91": [1.79, 2.4, -0.31], "Zn92": [9.68, 1.3, 8.42], "Zn93": [5.19, 4.44, 7.19], "Zn94": [7.72, 2.47, 2.73], "Zn95": [6.65, 0.99, 10.67], "Zn96": [2.66, 5.19, 8.29], "Zn97": [6.65, 1.21, 7.69], "Zn98": [10.31, 8.85, 5.02], "Zn99": [5.57, 8.6, 0.63], "Zn100": [10.29, 5.62, 5.32], "Zn101": [4.0, 2.49, 9.1], "Zn102": [2.89, 9.17, 4.14], "Zn103": [4.2, 6.64, 5.83], "Zn104": [10.15, 7.34, 8.29], "Nb105": [5.82, 5.01, 3.67]}}, "gap_in_hse06_ev": 2.77, "gap_in_r2scan_ev": 1.57, "levels": [{"charges": "+2/+1", "above_valence_edge_in_hse06_ev": null, "below_conduction_edge_in_hse06_ev": null, "notes_on_hse06": ["Here there is no value, as a carrier is spread over the cell at charge +1."]}, {"charges": "+1/0", "above_valence_edge_in_hse06_ev": null, "below_conduction_edge_in_hse06_ev": null, "notes_on_hse06": ["Here there is no value, as a carrier is spread over the cell at charge +1 and 0."]}, {"charges": "0/−1", "above_valence_edge_in_hse06_ev": null, "below_conduction_edge_in_hse06_ev": null, "notes_on_hse06": ["Here there is no value, as a carrier is spread over the cell at charge 0 and −1."]}], "states_in_hse06": [{"charge": "+2", "unpaired_electrons": 0, "lowest_of_the_charges_tried_at_fermi_levels": "throughout the gap", "formation_energy_in_r2scan_ev": -5.12, "correction_included_in_hse06_ev": 0.79, "bonds_of_the_added_Nb": "O at 1.75, O at 1.85, O at 1.95, O at 1.99, O at 2.13 Å", "unpaired_electrons_tried_in_either_method": [0], "starts": {"HSE06": 1, "r²SCAN": 6}, "largest_force_ev_per_angstrom": 0.014, "relaxed_positions_of_atoms_that_moved_over_0.15_angstrom": {"Ga2": [4.71, 2.69, 1.22], "Ga4": [5.36, 9.5, 6.26], "Ga12": [6.09, 7.88, 3.88], "In16": [4.79, 1.95, 5.72], "In22": [2.9, 6.18, 2.58], "In25": [2.36, 4.13, 5.46], "O35": [3.61, 3.43, 7.42], "O42": [7.01, 3.55, 3.96], "O49": [6.45, 2.95, 6.94], "O50": [3.8, 11.18, 7.13], "O57": [6.35, 0.37, 5.81], "O66": [6.81, 8.16, 5.6], "O67": [4.96, 4.36, 2.11], "O68": [5.95, 9.3, 8.03], "O70": [7.11, 6.25, 3.38], "O71": [4.47, 1.54, 3.72], "O75": [7.71, 0.52, 3.41], "O84": [1.88, 7.78, 3.35], "Zn94": [7.78, 2.31, 2.71], "Nb105": [5.8, 4.79, 3.71]}}, {"charge": "+1", "unpaired_electrons": 1, "carriers": "some spread over the cell", "bonds_of_the_added_Nb": "O at 1.75, O at 1.86, O at 1.94, O at 1.98, O at 2.14 Å", "atoms_with_most_spin": [{"atom": "In16", "spin": 0.03, "from_the_added_atom_angstrom": 3.6, "bonds": "O at 2.08, O at 2.23, O at 2.23, O at 2.31, O at 2.34, O at 2.50 Å"}], "unpaired_electrons_tried_in_either_method": [1], "starts": {"HSE06": 2, "r²SCAN": 8}, "largest_force_ev_per_angstrom": 0.008, "relaxed_positions_of_atoms_that_moved_over_0.15_angstrom": {"Ga1": [4.07, 10.59, 8.94], "Ga2": [4.71, 2.7, 1.26], "Ga4": [5.29, 9.55, 6.28], "Ga12": [6.09, 7.91, 3.91], "Ga14": [8.38, 9.06, 1.62], "In16": [4.77, 1.96, 5.72], "In22": [2.91, 6.18, 2.58], "In25": [2.36, 4.13, 5.45], "O35": [3.64, 3.4, 7.43], "O38": [9.65, 8.19, 3.24], "O42": [7.03, 3.57, 3.95], "O55": [2.21, 1.96, 5.33], "O66": [6.8, 8.19, 5.62], "O67": [4.97, 4.37, 2.13], "O68": [5.92, 9.32, 8.05], "O70": [7.12, 6.27, 3.4], "O71": [4.49, 1.58, 3.69], "O75": [7.71, 0.51, 3.41], "O84": [1.88, 7.77, 3.35], "Zn94": [7.79, 2.31, 2.71], "Nb105": [5.82, 4.81, 3.72]}}, {"charge": "0", "unpaired_electrons": 0, "carriers": "some spread over the cell", "bonds_of_the_added_Nb": "O at 1.75, O at 1.85, O at 1.94, O at 1.98, O at 2.15 Å", "other_minima": [{"uncorrected_energy_over_this_in_hse06_ev": 0.48, "unpaired_electrons": 2}, {"uncorrected_energy_over_this_in_hse06_ev": 0.59, "unpaired_electrons": 2}], "unpaired_electrons_tried_in_either_method": [0, 2], "starts": {"HSE06": 4, "r²SCAN": 14}, "largest_force_ev_per_angstrom": 0.026, "relaxed_positions_of_atoms_that_moved_over_0.15_angstrom": {"Ga4": [5.23, 9.6, 6.31], "Ga12": [6.1, 7.93, 3.93], "In16": [4.72, 1.98, 5.67], "In22": [2.92, 6.17, 2.58], "In25": [2.35, 4.14, 5.43], "O35": [3.66, 3.42, 7.49], "O38": [9.64, 8.2, 3.24], "O42": [7.06, 3.58, 3.92], "O55": [2.38, 1.97, 5.35], "O66": [6.82, 8.22, 5.62], "O67": [4.97, 4.4, 2.17], "O68": [5.92, 9.31, 8.05], "O70": [7.14, 6.29, 3.42], "O75": [7.71, 0.5, 3.42], "O84": [1.87, 7.75, 3.35], "Zn93": [5.31, 4.42, 7.32], "Zn94": [7.8, 2.29, 2.71], "Nb105": [5.85, 4.84, 3.75]}}, {"charge": "−1", "unpaired_electrons": 1, "carriers": "some spread over the cell", "bonds_of_the_added_Nb": "O at 1.77, O at 1.86, O at 1.90, O at 1.95, O at 2.19 Å", "shortest_new_or_shortened_unbridged_contacts_between_the_films_cations": ["In16–In25 at 3.21 Å"], "atoms_with_most_spin": [{"atom": "In16", "spin": 0.07, "from_the_added_atom_angstrom": 3.6, "bonds": "O at 2.25, O at 2.27, Zn at 2.97, In at 3.21 Å"}], "other_minima": [{"uncorrected_energy_over_this_in_hse06_ev": 0.25, "unpaired_electrons": 1}, {"uncorrected_energy_over_this_in_hse06_ev": 0.84, "unpaired_electrons": 3}], "unpaired_electrons_tried_in_either_method": [1, 3], "starts": {"HSE06": 5, "r²SCAN": 15}, "largest_force_ev_per_angstrom": 0.009, "relaxed_positions_of_atoms_that_moved_over_0.15_angstrom": {"Ga1": [4.05, 10.55, 8.92], "Ga4": [5.21, 9.56, 6.32], "Ga10": [8.35, 3.62, 6.68], "Ga12": [6.1, 7.98, 3.91], "In16": [4.87, 1.9, 5.46], "In22": [2.93, 6.14, 2.59], "O32": [4.69, 6.75, 3.94], "O36": [9.48, 3.35, 8.15], "O39": [4.72, 4.58, 5.2], "O49": [6.8, 3.21, 7.54], "O50": [3.83, 10.86, 7.09], "O57": [6.43, 0.3, 5.82], "O66": [6.8, 8.15, 5.61], "O67": [4.95, 4.42, 2.18], "O68": [5.93, 9.24, 8.04], "O70": [7.18, 6.32, 3.39], "O71": [4.45, 1.7, 3.25], "Zn93": [5.3, 4.28, 7.19]}}]}